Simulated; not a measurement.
{"formula": "Rb2NaAlCl6", "space_group": "Fm-3m", "property": "refractive index and optical absorption", "method": {"name": "r²SCAN+rVV10 by independent particles, moved to HSE06's gap, without excitons, local fields, phonons or spin–orbit coupling", "program": "dft", "known_error": "In our tests on 54 crystals with direct gaps over 1.2 eV, it missed the refractive index measured below the gap by 3% on average, while Abbe numbers were about a quarter too high, and absorption near the edge was often only half the measured."}, "notes": ["The onsets rest on HSE06's gap, which is too narrow in such halides, and leave out excitons, which lower a real edge and so take back part of that error. In our tests on five, that gap lay from 1.5 eV under the measured edge of absorption to 0.3 above it.", "The remaining notes are on the crystal's structure and ground state.", "The gap of a halide in r²SCAN+rVV10 is typically 25 to 35% too narrow, by our tests."], "structure": {"cell": {"a": 10.018}, "sites": [["Rb", "8c", 0.25, 0.25, 0.25], ["Na", "4a", 0, 0, 0], ["Al", "4b", 0.5, 0.5, 0.5], ["Cl", "24e", 0.2679, 0, 0]], "relaxed_in": "r²SCAN+rVV10", "starting_structure": "a calculated one from the Materials Project"}, "values": {"refractive_index_at_long_wavelengths": 1.67, "electronic_permittivity": 2.8, "refractive_index_at_589_nm": 1.69, "abbe_number": 52, "onset_of_direct_absorption_at_1_per_μm_eV": 6.22, "onset_above_band_gap_eV": 0.51, "onset_of_direct_absorption_at_10_per_μm_eV": 7.48, "direct_absorption_at_589_nm_per_μm": 0, "efficiency_of_an_ideal_solar_cell_0.5_μm_thick_by_direct_absorption_percent": 0.0}, "ground_state": {"method": "r²SCAN+rVV10", "program": "dft", "energy_above_hull_meV_per_atom": 0, "magnetic_order": "none"}, "notes_on_the_results": {"notes": ["Every transition is moved up by 0.69 eV, which makes the least direct gap 5.71 eV, as in HSE06. That is also its band gap.", "The transition across r²SCAN+rVV10's least direct gap, at Γ, is forbidden or nearly so: its Kane energy 2|p|²/m is under 0.01 eV. The first transition at that point whose mean Kane energy is 1 eV or more lies 0.49 eV higher.", "Direct absorption that is under 1 per μm, but can still matter in a thick piece, begins at the least direct gap of 5.71 eV.", "Up to 13 eV, the mean ε₂, smoothed by 0.1 eV, has peaks of 0.65 at 7.8 eV, 6.8 at 9.8 eV and 5.0 at 10.9 eV."]}, "run_times": {"this_property": ["HSE06 single point with band energies (10 atoms, 3×3×3 k-mesh, bands at 3 k-points): 7 s on 16 vCPUs (AMD EPYC).", "r²SCAN+rVV10 single point with independent-particle optics (10 atoms, 4×4×4 k-mesh, 83 bands, k·p interpolation between the k-points): 26 s on 4 vCPUs (AMD EPYC).", "r²SCAN+rVV10 single point with independent-particle optics (10 atoms, 4×4×4 k-mesh, 1 k-point for the optics, 27 empty bands): 13 s on 4 vCPUs (AMD EPYC).", "Together these used 4.5 vCPU-minutes."]}}